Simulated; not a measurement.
{"formula": "SrTiO3", "space_group": "Pm-3m", "property": "core-level shift in X-ray photoemission", "of": {"line": "O 1s", "reference": "IrO₂, in space group 136"}, "method": {"name": "r²SCAN without spin–orbit coupling, with a core electron taken out of one atom in a supercell of 80 atoms, and the valence electrons relaxed (ΔSCF). Our own script subtracts the reference crystal's result", "program": "VASP 6.6.1, with our DFT code and pydefect 0.10.1 for a charged supercell's images", "known_error": "In our tests on 16 lines of oxides with a gap, 11 shifts were 0.4 to 1.5 eV above the measured ones, by 1.1 on average, and the others, which were Ti's and those of the narrow-gap Bi₂O₂Se, were up to 0.8 below them."}, "notes": ["The hole leaves the supercell charged. The screening part includes a correction of +0.37 eV for its periodic images, with the electrons' permittivity of 5.6 that our DFT code gives in r²SCAN.", "Counted from the valence band's top, as the known error's measurements of such crystals are too, a shift tells as much of that top as of the atom's charge. Counted from the Fermi level, as most spectra are, the line would lie higher by up to that top's real distance from the conduction band. The top is r²SCAN's, whose error differs between kinds of state, so a small shift between two crystals with unlike tops may be the functional's.", "A positive shift is a higher binding energy than the reference's. The initial-state part is from the level's depth in the ground state, and the screening part is positive where the hole is screened less well than in the reference. Satellites, vibrations and surfaces are left out.", "The level's depth is from the crystal's own cell, and the screening part from two runs of the supercell with the same settings, with the hole and without. There the hole's atom is a species of its own, and the others may have softer PAW files.", "The reference was calculated at its measured structure.", "The remaining notes are on the crystal's structure and ground state.", "The gap in r²SCAN is typically 20 to 30% too narrow, by our tests."], "values": {"binding_energy_from_the_valence_band_top_eV": 527.76, "binding_energy_shift_eV": -2.24, "initial_state_part_eV": -3.38, "screening_part_eV": 1.14, "counted_from": "the valence band's top", "reference_counted_from": "the Fermi level"}, "structure": {"cell": {"a": 3.907}, "sites": [["Sr", "1a", 0, 0, 0], ["Ti", "1b", 0.5, 0.5, 0.5], ["O", "3c", 0, 0.5, 0.5]], "relaxed_in": "r²SCAN", "starting_structure": "a measured one from the Crystallography Open Database"}, "ground_state": {"method": "r²SCAN", "program": "our DFT code", "energy_above_hull_meV_per_atom": 0, "magnetic_order": "none"}, "run_times": {"this_property": ["Our DFT code, r²SCAN DFPT permittivity and Born charges with their ground state (5 atoms, 500 k-points, 500-point k-mesh for the density and further k-points of its own for the field's response): 7 s on 4 vCPUs (Intel Xeon).", "pydefect, image-charge correction: 2 s on 4 vCPUs (AMD EPYC).", "Its runs, timed or not, include those on its reference."]}}